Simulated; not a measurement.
{"formula": "NaYbNiWO6", "space_group": "P2_1", "property": "band gap", "method": {"name": "HSE06, without phonons or spin–orbit coupling", "program": "dft", "known_error": "In our tests on 44 magnetic insulators of 3d metals, HSE06 missed the measured gap, mostly an edge of absorption, by 0.7 eV on average, and was usually too wide."}, "notes": ["Whether the gap is direct is judged in the zone of the magnetic cell, which is twice as large as the crystal's primitive cell and folds its bands.", "Excitations within a partly filled d shell can absorb light far below this gap.", "Spin–orbit coupling, which is left out, splits a partly filled f shell, and may change this gap markedly.", "The remaining notes are on the crystal's structure and ground state.", "r²SCAN binds trivalent Yb too weakly, by about 0.6 eV for each Yb atom beyond its usual error, and divalent YbCl₂ by 0.4, in our tests against measurement. It also puts Yb's filled 4f levels too high, which narrows the gap of a compound of divalent Yb or closes it.", "r²SCAN+U can choose the wrong magnetic order, or give one to a crystal that really has none."], "structure": {"cell": {"a": 5.284, "b": 5.485, "c": 7.717, "beta": 89.93}, "sites": [["Na", "2a", 0.2458, 0, -0.0014], ["Yb", "2a", 0.2628, 0.8934, 0.4992], ["Ni", "2a", 0.2496, 0.4549, 0.2509], ["W", "2a", 0.2401, 0.46, 0.7643], ["O", "2a", 0.0583, 0.7832, 0.2218], ["O", "2a", 0.0791, 0.7635, 0.782], ["O", "2a", 0.1397, 0.499, 0.5034], ["O", "2a", 0.3285, 0.4296, 0.9905], ["O", "2a", 0.4353, 0.1781, 0.6829], ["O", "2a", 0.4613, 0.1508, 0.3148]], "relaxed_in": "r²SCAN+U (U = 2.4 eV on Ni and 3 eV on W)", "starting_structure": "a calculated one from the Open Quantum Materials Database"}, "values": {"band_gap_eV": 4.2, "gap_type": "indirect, but nearly direct", "least_direct_gap_eV": 4.23, "band_gap_with_spin_orbit_eV": null, "sizes_of_the_largest_moments_within_atomic_spheres_μB": {"Ni": 1.72, "Yb": 0.99}}, "ground_state": {"method": "r²SCAN+U", "program": "dft", "energy_above_hull_meV_per_atom": 19, "band_gap_eV": 0.83, "band_gap_with_spin_orbit_eV": 0.77, "magnetic_order": "antiferromagnetic"}, "notes_on_the_results": {"notes": ["HSE06 with spin–orbit coupling isn't set up here for magnets. The change that the coupling makes in r²SCAN+U would leave a gap of 4.14 eV, but what it does to this partly filled shell there needn't hold in HSE06."]}, "run_times": {"this_property": ["HSE06 single point with band energies (40 atoms, 16 k-points, bands at 1 k-point, spin-polarised): 55 min on 32 vCPUs (Intel Xeon)."]}}